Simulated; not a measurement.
{"formula": "Ca3La3Au4", "space_group": "Amm2", "property": "orbital make-up of the electronic states", "method": {"name": "r²SCAN, with Löwdin's projections of the states", "program": "our DFT code", "known_error": "In our tests on 61 crystals, our DFT code and VASP agreed within 0.05 eV on a centre and 1 point on a share nine times in ten, but another choice of orbitals often changes a share by 10 to 60% of itself, and typically moves a centre by 0.1 eV, or by 0.3 for an early metal's d and 0.7 for a metal's p."}, "notes": ["Our DFT code projects the states on free atoms' orbitals, made orthogonal by Löwdin's method, and our own script averages over energy, so counts and shares are approximate.", "A shell's centre is the mean energy of the middle 80% of its filled states, over all its element's atoms, and its marks are the means around their 10% and 90% points. Its count includes its share of the bonds, so a formally empty shell has one too.", "Energies are from the Fermi level, and states are counted down to −12 eV, or −17 for La 5d. A shell may have gaps between its marks, so its centre is a mean and needn't be a level. Weight in a distant band can pull a mark far out, and the centre too.", "Densities of states are of both spins, and are converged to about 5%, except beside narrow peaks and in dips. Those at the Fermi level are averaged over about 0.1 eV, so beside a steep edge they take in its tail.", "The rest of the states lies in shells that aren't named, such as most elements' outer s, or in no orbital, as between the atoms. Most metals' empty p shells aren't projected on, so their neighbours' counts and shares take in part of that weight.", "The empty d shell of Ca is projected on for the shares, and not for the counts.", "The d shells of Ca and La are wide enough to take in part of the neighbours' states, so their weight in the filled states and at the Fermi level can be too high.", "The f shell of La is empty in the free atom, so its count is mixed in from other states, and its weight in the filled states and at the Fermi level depends much on the projection.", "These states are calculated without spin–orbit coupling, which would split Au 5d."], "structure": {"cell": {"a": 4.092, "b": 11.815, "c": 11.84}, "sites": [["Ca", "2a", 0, 0, 0], ["Ca", "4e", 0.5, 0.2456, 0.0862], ["La", "2a", 0, 0, 0.6866], ["La", "4d", 0, 0.1572, 0.3378], ["Au", "2b", 0.5, 0, 0.2027], ["Au", "2b", 0.5, 0, 0.48], ["Au", "4e", 0.5, 0.1387, 0.8383]], "relaxed_in": "r²SCAN", "starting_structure": "a calculated one from the Alexandria database"}, "values": {"filled_shells": {"La 5d": {"electrons_per_atom": 2.4, "centre_eV": -1.97, "lower_mark_eV": -5.2, "upper_mark_eV": -0.2}, "La 4f": {"electrons_per_atom": 0.2, "centre_eV": -2.1, "lower_mark_eV": -5.1, "upper_mark_eV": -0.1}, "Au 5d": {"electrons_per_atom": 9.6, "centre_eV": -4.93, "lower_mark_eV": -5.3, "upper_mark_eV": -4.5}}, "states_at_the_fermi_level_per_eV_per_atom": 0.9, "mean_states_per_eV_per_atom_in_ranges_from_the_fermi_level": {"−1.5 to 0 eV": 0.57, "−0.3 to 0 eV": 0.8, "0 to 0.3 eV": 1.11, "0 to 1.5 eV": 1.16}, "shares_at_the_fermi_level_percent": {"La 5d": 52, "Ca 3d": 16, "La 4f": 5, "Au 5d": 3, "the rest": 24}, "states_at_the_fermi_level_per_eV_per_atom_of_its_element": {"Ca 3d": 0.49, "La 5d": 1.57, "La 4f": 0.15, "Au 5d": 0.06}}, "ground_state": {"method": "r²SCAN", "program": "our DFT code", "energy_above_hull_meV_per_atom": 12, "magnetic_order": "none"}, "notes_on_the_results": {"notes": ["Within 1.5 eV of the Fermi level the density of states, per eV and atom and averaged over about 0.1 eV, is highest (1.97) at the upper end of that range. Within 1.5 eV of the Fermi level it is lowest (0.27) at −1.10 eV."]}, "run_times": {"this_property": ["Our DFT code, r²SCAN single point with density of states, 2 runs (10 atoms, 225 k-points, 1,024-point k-mesh for the density of states): 59 to 62 s each on 16 vCPUs (AMD EPYC).", "Of these, the runs added for the analysis of the shells (methods run: r²SCAN) used 17 vCPU-minutes.", "Of these, the runs added for the analysis of the Fermi level (methods run: r²SCAN) used 16 vCPU-minutes.", "A calculation may also rest on runs that weren't added for it."]}}